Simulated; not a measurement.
{"formula": "Y3ScO6", "space_group": "R-3", "property": "Seebeck coefficient against doping and temperature", "of": {"carriers": "holes"}, "method": {"name": "Boltzmann equation at a constant relaxation time, on HSE06's bands with spin–orbit coupling, as our own script fitted them to its levels and r²SCAN's", "program": "The DFT code and BoltzTraP2 26.3.1", "known_error": "In our only tests with gaps over 1 eV in r²SCAN, on three oxides and TiCoSb, whose gaps reach 2.2 eV, it fell short of all 14 measured coefficients, typically by a third."}, "notes": ["BoltzTraP2 interpolated the bands from 80 k-points that symmetry leaves distinct, and misses further points near the edges by about 3 meV.", "Each mass is that of one parabolic band with as many holes and the same conductivity or Seebeck coefficient.", "The values without an axis are for grains of all orientations side by side.", "While one sign of carrier conducts, the coefficient depends on how the relaxation time changes with energy, and not on its length. The second set of values has scattering in proportion to the density of states, which in doped crystals missed measurements by more, nearly always falling short, and sometimes had the wrong sign.", "Doping only moves the Fermi level in the static crystal's bands, which is crude at 10²¹ per cm³. Phonon drag and polarons are left out, and whether the crystal can be so doped or so heated isn't calculated.", "The remaining notes are on the crystal's structure and ground state.", "The gap in r²SCAN is typically 20 to 30% too narrow, by our tests."], "caution": "Some of these results are doubtful; see the notes after them.", "structure": {"cell": {"a": 9.444, "c": 10.956}, "sites": [["Y", "18f", 0.0412, 0.267, 0.2058], ["Sc", "3a", 0, 0, 0], ["Sc", "3b", 0, 0, 0.5], ["O", "18f", 0.0277, 0.1856, 0.8797], ["O", "18f", 0.0274, 0.2092, 0.4033]], "relaxed_in": "r²SCAN", "starting_structure": "a calculated one from the Materials Cloud three-dimensional crystals database, as copied in the data set Massive Atomic Diversity"}, "values": {"net_doping_per_cm3": [1e+18, 1e+19, 1e+20, 1e+21], "seebeck_coefficient_microvolt_per_K": {"300 K": [770, 572, 375, 182], "600 K": [840, 642, 443, 246], "900 K": [876, 678, 480, 282]}, "seebeck_coefficient_with_scattering_by_density_of_states_microvolt_per_K": {"300 K": [654, 456, 264, 107], "600 K": [788, 590, 392, 205], "900 K": [849, 651, 453, 260]}, "seebeck_coefficient_by_axis_microvolt_per_K": {"a": {"300 K": [769, 571, 374, 183], "600 K": [837, 639, 441, 243], "900 K": [871, 672, 474, 276]}, "c": {"300 K": [774, 576, 378, 180], "600 K": [849, 650, 452, 256], "900 K": [892, 694, 496, 299]}}, "conductivity_over_relaxation_time_1e18_per_ohm_m_s": {"300 K": [0.0046, 0.046, 0.46, 4.0], "600 K": [0.0028, 0.028, 0.28, 2.6], "900 K": [0.0021, 0.021, 0.21, 2.0]}, "conductivity_over_relaxation_time_by_axis_1e18_per_ohm_m_s": {"a": {"300 K": [0.0054, 0.054, 0.53, 4.6], "600 K": [0.0032, 0.032, 0.32, 3.0], "900 K": [0.0024, 0.024, 0.24, 2.3]}, "c": {"300 K": [0.0031, 0.031, 0.31, 2.8], "600 K": [0.0019, 0.019, 0.19, 1.8], "900 K": [0.0015, 0.015, 0.15, 1.5]}}, "fermi_level_below_the_valence_band_top_eV": {"300 K": [-0.16, -0.1, -0.04, 0.02], "600 K": [-0.4, -0.28, -0.16, -0.04], "900 K": [-0.65, -0.47, -0.29, -0.11]}, "conductivity_mass_in_electron_masses": {"300 K": [6.1, 6.1, 6.2, 7.0], "600 K": [10, 10, 10, 11], "900 K": [13, 13, 14, 14]}, "seebeck_mass_in_electron_masses": {"300 K": [8.5, 8.5, 8.5, 8.2], "600 K": [7.3, 7.3, 7.3, 7.1], "900 K": [6.5, 6.5, 6.4, 6.3]}, "highest_power_factor_over_relaxation_time_1e10_W_per_m_K2_s": {"300 K": 13, "600 K": 16, "900 K": 16}, "doping_at_that_power_factor_per_cm3": {"300 K": 9e+20, "600 K": 1e+21, "900 K": 1e+21}, "seebeck_coefficient_at_that_power_factor_microvolt_per_K": {"300 K": 189, "600 K": 246, "900 K": 282}, "gap_of_these_bands_eV": 6.2}, "ground_state": {"method": "r²SCAN", "program": "dft", "energy_above_hull_meV_per_atom": 0, "magnetic_order": "none"}, "notes_on_the_results": {"notes": ["The holes are so heavy that they may hop rather than move in bands, which the calculation assumes.", "The bands are r²SCAN's, corrected by a fit to HSE06's own levels at 36 k-points. Near the edges the fit misses a point that is left out of it by about 4 meV, on average.", "The bands have a gap of 6.20 eV, against a gap of 5.18 eV in r²SCAN with spin–orbit coupling.", "Within 0.3 eV of their top, the valence bands have maxima at Γ (one valley), at Γ (one valley, 0.03 eV lower), at the zone-boundary point k = (0.5, 0.5, 0) (3 valleys, 0.03 eV lower), at Γ (one valley, 0.13 eV lower) and further off at other points. Here k is in the reciprocal axes of the conventional cell. Valleys with a barrier of under 15 meV between them count as one.", "The highest power factor is sought among the dopings of 10¹⁷ to 10²¹ per cm³ that give the coefficient the carriers' own sign, and leave the Fermi level within 0.5 eV of the gap. At 600 and 900 K it is still rising at one of those limits."]}, "run_times": {"this_property": ["r²SCAN+SOC single point with band energies, 6 runs (20 atoms, 54 k-points): from 20 s (bands at 6 k-points) to 2.2 min (bands at 35 k-points) on 16 vCPUs (AMD EPYC), summing to 6.1 min.", "Gaussian-process model of a hybrid's correction to the bands, 3 runs: 1 to 2 s each on 4 vCPUs (Intel Xeon), summing to 4 s.", "HSE06+SOC single point with band energies, 4 runs (20 atoms, 3×3×3 k-mesh, light settings): from 2.8 min (bands at 6 k-points) to 14 min (bands at 9 k-points) on 32 vCPUs, summing to 29 min.", "BoltzTraP2, band interpolation and Boltzmann transport (20 atoms, 21 bands, 80 irreducible k-points): 5 s on 4 vCPUs (Intel Xeon).", "BoltzTraP2, band interpolation and search for valleys (20 atoms, 21 bands, 80 irreducible k-points): 2 s on 4 vCPUs (Intel Xeon).", "Together these used 17 vCPU-hours."]}}